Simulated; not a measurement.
{"formula": "InSiSe3", "space_group": "P-31m", "property": "point defect", "of": {"defect": "Cl on Se's site"}, "method": {"name": "DD-RSH-CAM supercell at one k-point, with the atoms held where r²SCAN+rVV10 left them after a search in PBEsol, and corrected for its size", "program": "VASP 6.6.1, with our DFT code for the band gap and the permittivities, and pydefect 0.10.1 for the correction", "known_error": "Seventeen donors' levels were 0.19 eV from measured ones on average, but the six deeper than 0.1 eV were 0.4 off and the worst 1.7."}, "notes": ["Charges from +1 to −1 were calculated, in a supercell of 60 atoms whose images lie 11.3 Å apart. There, at one mean-value k-point, away from Γ, VASP relaxed nine defect structures with PBEsol, and then, with r²SCAN+rVV10, the best at each charge that the defect held. A relaxation stops, often at its first step in the second functional, once it is predicted to gain under 4 meV more in the first or 8 meV in the second, and that gain is counted. One that runs out of steps may have up to 50 meV left. The size correction (after Kumagai and Oba) uses a static permittivity of 6.4 to 16.7 by axis.", "VASP then ran DD-RSH-CAM on four of the defect's structures and on the perfect cell, with the atoms held. Those are the states that were stable in r²SCAN or might become so, and the hybrid hasn't tested any other charge. The valence-band top is the perfect cell's highest level, moved by r²SCAN's step from its k-point to the true top, and the gap of 1.9 eV is DD-RSH-CAM's by our DFT code. DD-RSH-CAM's share of exact exchange falls from 100% at short range to 13% at long range, which is the inverse of the crystal's electronic permittivity, and is half way between at 0.4 Å.", "Only the nearest neighbours are listed, so longer bonds may be left out.", "A shallow level's depth isn't the hybrid's own, since the model takes its mass and permittivity from the study in r²SCAN.", "The remaining notes are on the crystal's structure and ground state.", "The gap in r²SCAN+rVV10 is typically 20 to 30% too narrow, by our tests."], "values": {"host_band_gap_eV": 1.91, "stable_charges": [1, 0], "further_charges_may_be_stable": true, "transition_levels": [{"charges": "+1/0", "above_valence_band_eV": 1.89, "below_conduction_band_eV": 0.01, "kind": "shallow donor"}]}, "structure": {"cell": {"a": 6.519, "c": 6.788}, "sites": [["In", "2c", "1/3", "2/3", 0], ["Si", "2e", 0, 0, 0.1677], ["Se", "6k", 0.3362, 0, 0.2608]], "relaxed_in": "r²SCAN+rVV10", "starting_structure": "a calculated one, made by putting other elements into a structure from the Materials Project or the Crystallography Open Database and relaxing it with the learned potential PET-OMat"}, "ground_state": {"method": "r²SCAN+rVV10", "program": "our DFT code", "energy_above_hull_meV_per_atom": 0, "magnetic_order": "none"}, "notes_on_the_results": {"notes": ["As the Fermi level rises through the gap, the defect's charge goes from +1 to 0. (+1/0) is shallow: no deeper state of its electron was found, and a hydrogen-like model with a calculated band mass of 0.16 free-electron masses binds it by roughly 0.015 eV. No negative state was found to be stable in the gap (but no starting structure put a second electron into the first one's distortion).", "Counting from the valence-band top, the study from r²SCAN+rVV10's energies, in HSE06's gap of 1.6 eV, has (+1/0) at 1.52 eV. That puts (+1/0) 0.11 eV below HSE06's conduction-band bottom. That study's energy at a charge of 0 isn't plain r²SCAN's, whose self-interaction tends to spread a carrier. The trapped electron's energy is taken from its orbital, as calculated in the same structure without that carrier. Not all of that study's levels are settled.", "At a charge of +1, it has 1 Si at 2.11 Å, where Se had 1 Si at 2.28 Å, and lies 0.3 Å off the site."]}, "run_times": {"this_property": ["Our DFT code, r²SCAN DFPT permittivity and Born charges with their ground state (10 atoms, 4×4×4 k-mesh, 6×6×6 k-mesh for the density and further k-points of its own for the field's response): 51 s on 16 vCPUs (AMD EPYC).", "Our DFT code, RPA@r²SCAN dielectric matrix at one q-point with its ground state (10 atoms, 3 k-points, 1,042 empty bands, 150 eV screening cutoff): 19 s on 16 vCPUs (AMD EPYC).", "Our DFT code, DD-RSH-CAM single point (10 atoms, 4×4×4 k-mesh): 39 s on 16 vCPUs (AMD EPYC).", "Our DFT code, DD-RSH-CAM's screened stand-in single point with band energies (10 atoms, 4×4×4 k-mesh, bands at 3 k-points): 86 s on 16 vCPUs (AMD EPYC).", "Our DFT code, r²SCAN single point, 2 runs (10 atoms): 7 s (4×4×4 k-mesh) and 15 s (192 k-points) on 4 vCPUs (Intel Xeon).", "Our DFT code, r²SCAN single point with band energies, 4 runs (10 atoms): from 7 s (4×4×4 k-mesh, bands at 15 k-points) to 13 s (4×4×4 k-mesh, bands at 55 k-points) on 4 vCPUs, summing to 40 s.", "Our DFT code, HSE06 single point with band energies (10 atoms, 4×4×4 k-mesh, bands at 3 k-points): 64 s on 16 vCPUs (AMD EPYC).", "Our DFT code, r²SCAN DFPT Γ-point phonons, permittivity and Born charges with their ground state (10 atoms, 4×4×4 k-mesh, 6×6×6 k-mesh for the density and further k-points of its own for the field's response): 80 s on 16 vCPUs (AMD EPYC).", "pydefect, finite-size charge corrections, 22 runs: 2 to 5 s each on 4 vCPUs, summing to 75 s.", "Its runs, timed or not, include those on the perfect crystal, and the semilocal search for the defect's structures."]}}